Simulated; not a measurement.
{"material": "amorphous Zr₇₀La₃₀ oxide", "nominal_atomic_percent": {"La": 10.53, "O": 64.91, "Zr": 24.56}, "how_its_cells_were_made": "The learned potential PET-MAD-S 1.6 cooled 6 melts of about 98 atoms (starting temperature 3600 to 4200 K) at 79 to 93 K/ps, with its pressure corrected to DFT's, to 45% of their starting temperature, and then to 300 K in a few ps. VASP, in r²SCAN+rVV10 without spin, then relaxed each glass's atoms and volume at 0 K. Springs kept the hot anions from pairing. So fast a quench leaves more disorder than a real glass has, and the composition may really crystallise or unmix.", "cell": "Number 1 of 6. One cell's values scatter about the glass's.", "atoms_in_the_cell": {"La": 10, "O": 63, "Zr": 24}, "structure": {"method": "A learned potential's quench, last relaxed in r²SCAN+rVV10 by our DFT code.", "cubic_cell_side_angstrom": 11.129, "positions_angstrom": {"La": [[10.0, 7.5, 4.75], [10.8, 0.35, 8.42], [2.93, 9.85, 10.25], [9.02, 5.29, 11.08], [6.55, 9.67, 6.02], [10.58, 4.01, 3.3], [10.97, 4.9, 7.79], [3.32, 9.37, 3.23], [10.74, 10.1, 1.49], [5.26, 1.46, 4.71]], "O": [[5.2, 4.68, 2.94], [3.61, 2.37, 6.43], [8.71, 6.58, 6.46], [7.21, 2.87, 5.28], [11.07, 4.74, 1.01], [3.19, 5.17, 5.9], [4.5, 2.77, 9.31], [10.17, 7.61, 0.39], [6.81, 2.68, 8.4], [7.31, 11.05, 3.93], [10.05, 10.06, 10.32], [0.09, 1.48, 1.21], [1.96, 4.12, 9.58], [6.98, 6.03, 1.62], [10.05, 9.78, 3.93], [3.26, 7.73, 7.2], [1.3, 1.47, 9.67], [3.71, 1.96, 2.98], [0.58, 5.02, 5.44], [3.86, 7.09, 3.95], [1.41, 8.12, 4.96], [6.63, 5.21, 7.57], [8.39, 10.89, 1.44], [1.15, 2.89, 7.2], [7.1, 8.87, 0.32], [9.11, 3.74, 6.89], [3.66, 0.41, 8.67], [5.25, 8.08, 2.01], [9.62, 0.68, 6.37], [0.94, 10.65, 6.39], [6.32, 10.13, 8.74], [8.56, 3.32, 2.03], [10.23, 3.64, 9.74], [6.38, 0.74, 6.75], [9.82, 1.69, 3.87], [1.09, 9.47, 8.89], [1.28, 10.79, 3.21], [1.16, 6.88, 10.02], [0.39, 6.53, 3.11], [6.08, 0.58, 10.76], [4.88, 3.07, 0.83], [7.23, 8.2, 3.84], [1.13, 2.06, 4.27], [0.04, 7.61, 7.34], [8.86, 5.38, 4.11], [4.6, 10.21, 5.0], [2.27, 4.42, 3.47], [3.01, 0.22, 0.98], [4.07, 7.82, 10.35], [2.56, 5.88, 0.99], [6.36, 1.98, 2.5], [6.93, 6.34, 9.9], [7.2, 3.86, 10.83], [4.24, 5.4, 8.54], [8.49, 0.73, 8.84], [1.57, 8.72, 1.2], [4.75, 5.36, 11.12], [2.19, 3.01, 1.06], [6.08, 7.79, 7.23], [8.67, 8.8, 8.65], [9.55, 6.35, 9.1], [5.23, 10.62, 2.33], [6.03, 5.88, 5.22]], "Zr": [[7.74, 7.04, 8.16], [10.97, 0.23, 4.81], [7.77, 4.82, 5.71], [5.86, 6.63, 3.36], [2.15, 3.36, 5.5], [0.78, 6.83, 1.12], [1.85, 1.43, 2.37], [6.62, 3.88, 1.62], [5.92, 4.28, 9.32], [3.0, 5.96, 10.05], [4.71, 6.31, 6.82], [4.86, 1.12, 1.18], [2.09, 6.24, 4.5], [5.78, 7.24, 0.18], [2.74, 2.33, 8.47], [6.91, 9.59, 2.36], [8.12, 1.95, 6.98], [10.59, 8.15, 9.47], [1.59, 8.75, 6.91], [7.85, 10.3, 10.02], [3.52, 4.28, 1.81], [5.64, 0.96, 8.73], [8.27, 1.31, 2.76], [0.57, 3.02, 10.9]]}}, "density": {"method": "The volume that VASP's r²SCAN+rVV10 gave after the learned potential's quench.", "known_error": "It was 4% from the measured density (root mean square) in 45 oxide glasses and dense films.", "g_per_cm3": 5.52}, "thermal_conductivity": {"method": "Calculated by the harmonic theory of Allen and Feldman, in r²SCAN+rVV10 without spin, by our plane-wave PAW DFT code. That relaxed the cell's atoms again at its volume, to 0.003 eV/Å, and found its force constants by perturbation theory, at 500 eV and Γ. They were interpolated to 4×4×4 wavevectors, with the long-ranged forces of the Born charges. A mode's diffusivity sums its couplings to the others by the heat flux, and we gave that sum's delta function a Gaussian's standard deviation of 1.1 meV, which is four spacings of the lower half of the modes. The modes have Bose–Einstein statistics, and the structure is frozen at every temperature. Anharmonicity, the long free paths of sound waves, any electrons' heat and a film's interfaces are left out.", "known_error": "It usually reads low, and it failed its check on films. For about 55 bulk oxide glasses at room temperature, it gave a median 0.8 of the measured value, and 0.65 to 1.1 for eight in ten. About a quarter of those were measured as diffusivities, which we multiplied by our own heat capacities. For 19 oxide and nitride films the median was 0.8 too, but that range was 0.5 to 1.6, and it predicted the changes between one laboratory's films no better than assuming none. In–Zn and In–Ga–Zn oxides read 0.45 to 0.75, and no oxide of Hf or Zr could be checked. Other temperatures are nearly unchecked, and the cold values can be much lower still, as Si₃N₄'s was at 100 K.", "at_300_k_w_per_m_k": 0.829, "along_x_y_and_z_at_300_k_w_per_m_k": [0.835, 0.832, 0.82], "by_temperature_w_per_m_k": {"100 K": 0.419, "150 K": 0.583, "200 K": 0.698, "250 K": 0.776, "300 K": 0.829, "400 K": 0.893, "500 K": 0.927, "600 K": 0.947}}, "dielectric_response": {"method": "Perturbation theory in r²SCAN+rVV10 by our DFT code, on a shifted 2×2×2 mesh, with the ions' part from the harmonic modes at Γ. One soft mode can dominate that part in a cell.", "known_error": "These weren't themselves checked against measurements. In 356 oxide cells both constants were a median 2% above those of a method in VASP, whose static constant erred by about 25% against measured oxides. That one was 1.6 to 1.8 times too high for five of nine films with much La or Zr, and only 0.4 to 0.6 of the four highest measured constants, those of Nb₂O₅, SrTa₂O₆, LaLuO₃ and a bismuth borate.", "electronic_dielectric_constant": 4.38, "static_dielectric_constant": 22.8, "mean_born_charges_e": {"La": 4.27, "O": -2.59, "Zr": 5.02}}, "run_times": ["r²SCAN+rVV10 relaxation, perturbation theory with a field and Allen–Feldman sums in our DFT code (97 atoms): 652 s on 16 vCPUs (AMD EPYC)."]}